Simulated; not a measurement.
{"formula": "Y4GaSbTe2", "space_group": "P2/m", "property": "optical response and colour of a metal", "method": {"name": "r²SCAN+rVV10", "program": "dft", "known_error": "In our tests on 21 metals, its reflectance near 633 nm missed the measured one by 4 percentage points in the median, but by 19 to 28 in copper, TiN and AuAl₂, and in an earlier test by 38 in VN."}, "notes": ["The spectrum is that of independent particles, without local fields or spin–orbit coupling. The free electrons' damping isn't calculated, but taken as 0.1 eV. The transitions between bands are smeared by 0.1 eV, and their lifetimes, which would smooth peaks and dips, are left out.", "A reflectance is a flat surface's at normal incidence, and the colour is that of its mirror reflection in daylight. They and ε are means over polarisations. The film is free-standing and has that mean ε, and the sunlight is AM1.5G. The sphere is far smaller than the wavelength, and a value for a range is a mean over photon energy.", "The lowest plasmon is taken as the first energy at which ε₁ rises through zero with an ε₂ under 2, or under 5 if that zero is sharp. The strongest peak of energy loss can lie far higher. Over 8 eV ε₁ often grazes zero, so the plasmon can be many eV wide, and another zero could have counted. Its energy hasn't been tested against measurement."], "values": {"unscreened_plasma_energy_of_free_electrons_eV": 2.12, "least_unscreened_plasma_energy_over_polarisations_eV": 1.96, "polarisation_of_plasmon_and_onset": "in the direction in which the crystal conducts best", "lowest_plasmon_eV": 15.15, "interband_onset_eV": null, "reflectance_percent": {"450 nm": 33, "550 nm": 33, "633 nm": 33, "650 nm": 34}, "permittivity_at_633_nm": {"ε1": 4.2, "ε2": 8.2}, "interband_ε2": {"0.5 eV": 32, "0.75 eV": 22, "1 eV": 16, "1.25 eV": 13, "1.5 eV": 11, "2 eV": 8.0, "3 eV": 8.5, "5 eV": 9.1}, "colour_CIELAB": {"L*": 64, "a*": 1, "b*": -1, "C*": 1}, "sunlight_absorbed_by_an_opaque_piece_percent": 60, "daylight_through_a_10_nm_film_percent": 46, "width_of_hyperbolic_range_eV": 0.0, "absorption_of_a_small_sphere_in_water_um2_per_um3": {"400 to 700 nm": 15, "700 to 1350 nm": 8.6}, "mean_interband_ε2_from_800_to_2500_nm": 18}, "structure": {"cell": {"a": 7.517, "b": 4.247, "c": 7.557, "beta": 108.71}, "sites": [["Y", "2m", 0.2432, 0, 0.7697], ["Y", "2n", 0.2342, 0.5, 0.2293], ["Ga", "1a", 0, 0, 0], ["Sb", "1e", 0.5, 0.5, 0], ["Te", "1f", 0, 0.5, 0.5], ["Te", "1g", 0.5, 0, 0.5]], "relaxed_in": "r²SCAN+rVV10", "starting_structure": "a calculated one from the Alexandria database"}, "ground_state": {"method": "r²SCAN+rVV10", "program": "dft", "energy_above_hull_meV_per_atom": 27, "magnetic_order": "none"}, "notes_on_the_results": {"notes": ["The free electrons' plasma energy is 2.12 eV (2.3 at 22° from a, 2.1 along b and 2.0 at 41° from c). The plasmon is given for light polarised in the direction in which the crystal conducts best. That polarisation's ε₁ first rises through zero at 0.39 eV, but with an ε₂ of 27 that is too damped to count as a plasmon. The lowest zero that is sharp, or has little loss, is the plasmon at 15.15 eV.", "For light polarised in the direction in which the crystal conducts best, the ε₂ of the transitions between bands is already over 1 at 0.3 eV, the lowest energy that is looked at, so no onset is given. A clear window, in which it stays under 1 just above the plasmon, is looked for only where the plasmon lies under 5 eV.", "The absorption of a small sphere of it in water has no strong, clear peak between 0.5 and 5 eV, but rises to 47 μm² per μm³ by 5 eV. The sphere's plasmon needs ε₁ near −3.5 and a small ε₂.", "From 5.13 eV to 6.23 eV, ε₁ is negative for one polarisation and positive for another, and that is the widest of several such stretches. But to count as hyperbolic it has to be larger in size than ε₂ in both, and no such range is 0.05 eV wide. Within that stretch it comes nearest at 5.72 eV, where ε is −1.0 + 8.6i at 9° from a and 0.68 + 7.1i nearly perpendicular to the ab plane."]}, "run_times": {"this_property": ["r²SCAN+rVV10 single point with independent-particle optics (8 atoms, 250 k-points, 136 bands, k·p interpolation between the k-points): 42 s on 16 vCPUs (AMD EPYC)."]}}